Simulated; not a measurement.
{"title": "Cl* + H* → HCl(g), at neighbouring atoms of two dimers in one row (Ge–Cl and Ge–H) on otherwise H-covered Si₀.₅Ge₀.₅(001)-2×1, strained to the lattice of Si (−2.0%)", "sort": "recombinative desorption", "process": "epitaxy on Si₀.₅Ge₀.₅ from the vapour, or its doping, pretreatment or contamination", "equation": "Cl* + H* → HCl(g)", "surface": "H-covered Si₀.₅Ge₀.₅(001)-2×1, strained to the lattice of Si (−2.0%): rows of dimers, eight to a cell. Each dangling bond bears H, except at the reacting site. The site is neighbouring atoms of two dimers in one row (Ge and Ge), of which the first bears Cl and the second H. In the equation, * marks a group on the surface.", "series": [{"series": "recombinative desorption, as the crystal changes (reaction: Cl* + H* → HCl(g); face: (001)-2×1; cover of the other sites: H; strain: that of growth on Si; at neighbouring atoms of two dimers in one row (Ge–Cl and Ge–H))", "what_changes": "the crystal", "here": "Si₀.₅Ge₀.₅"}, {"series": "recombinative desorption, as the site's atoms change (reaction: Cl* + H* → HCl(g); crystal: Si₀.₅Ge₀.₅; face: (001)-2×1; cover of the other sites: H; site: neighbouring atoms of two dimers in one row; strain: that of growth on Si)", "what_changes": "the site's atoms", "here": "at neighbouring atoms of two dimers in one row (Ge–Cl and Ge–H)"}, {"series": "recombinative desorption, as the reaction changes (crystal: Si₀.₅Ge₀.₅; face: (001)-2×1; cover of the other sites: H; site: neighbouring atoms of two dimers in one row; site's atoms: Ge and Ge; strain: that of growth on Si)", "what_changes": "the reaction", "here": "Cl* + H* → HCl(g), at neighbouring atoms of two dimers in one row (Ge–Cl and Ge–H)"}, {"series": "recombinative desorption, as the site changes (reaction: Cl* + H* → HCl(g); crystal: Si₀.₅Ge₀.₅; face: (001)-2×1; cover of the other sites: H; site's atoms: Ge and Ge; strain: that of growth on Si)", "what_changes": "the site", "here": "at neighbouring atoms of two dimers in one row (Ge–Cl and Ge–H)"}, {"series": "recombinative desorption, as the cover of the other sites changes (reaction: Cl* + H* → HCl(g); crystal: Si₀.₅Ge₀.₅; face: (001)-2×1; strain: that of growth on Si; at neighbouring atoms of two dimers in one row (Ge–Cl and Ge–H))", "what_changes": "the cover of the other sites", "here": "H"}], "method": {"slab": "The slab has 7 atomic layers, and was built, before its strain, at the weighted mean of the r²SCAN+rVV10 lattice constants of Si and Ge. Its atoms are in one fixed random arrangement, apart from the site's, and other arrangements would give other values. Its lowest two layers are held, as is the underside's ending of H. The top's reconstruction and cover were chosen, and weren't tested against others. For this record DFT relaxed all but the 64 held atoms of the slab's 160 (Ge₅₈Si₅₄H₄₇Cl), in a periodic cell of 15.37 by 15.37 Å at 90° (2.36 nm²) that is 25 Å high.", "dft": "Plane-wave PAW DFT in our DFT code, with a cutoff of 510 eV (around which the plane waves fade out), the single k-point (0.25, 0.25), Gaussian smearing of 0.02 eV and a dipole correction. Each gas is one molecule in a box, at the same cutoff. Structures were converged on r²SCAN+rVV10's own forces, to 0.03 eV/Å unless a doubt says otherwise, by our optimiser, in which a learned potential only chooses the next point. Each energy is then a single point with a search for lower electronic states, magnetic ones included. The values in HSE06-D3(BJ), rev-vdW-DF2 and RPBE are such single points on r²SCAN+rVV10's structures, and not those methods' own minima or saddles. RPBE has no dispersion term, so can put a state that dispersion binds, as it does a large adsorbed molecule, far too high.", "search": "Paths were searched with the potential PET-MAD (PET-MAD-S 1.6, learned from r²SCAN without spin), with D3(BJ) added. From 1 choice of reacting atoms it relaxed 95 poses with the bonds half made, tried to climb from 1 of them to saddles, and drove the bonds from 10 other starts, and found 11 paths, repeats included. One of the lowest paths was then tried in DFT. A lower path, or another reaction altogether, may exist.", "zero_point_terms": "They are harmonic, from the vibrations of 11 atoms at and around the reacting bonds, with all the others held. Each is for r²SCAN+rVV10's own states, and needn't suit a method whose value is between others."}, "known_errors": ["This sort of step missed our check against measurements. Against 6 measured barriers to the desorption of H₂ from Si, Ge and diamond, and of HCl and HBr from Ge, with zero-point terms added and the lowest of our mechanisms for each, r²SCAN+rVV10 was off by 0.33 eV on average (15% of their mean size), and too high in 4. On the same structures the error was 0.34 eV (15%) in HSE06-D3(BJ), 0.43 eV (19%) in rev-vdW-DF2, 0.49 eV (21%) in RPBE. Of 8 differences over 0.3 eV between those cases, r²SCAN+rVV10 had the right sign in 8, and was off by 0.63 eV (39%) on average. Most of the references rest on desorption peaks with an assumed prefactor, and are uncertain by about 15%. The largest misses, on diamond, are each for one mechanism. ", "In 94 random steps of this kind, a second search with two to four times the tries found a path more than 0.1 eV lower, or one with no barrier, in 6, where barriers averaged 1.0 eV. Six slower ones hadn't ended, and neither search can find a mechanism that wasn't among its routes.", "On our structures, mostly of non-metals, VASP's single points repeated 133 of r²SCAN+rVV10's barriers to 0.008 eV on average (1% of their mean size), and 159 reaction energies to 0.012 eV (1%). A finer k-mesh moved such values by under 0.01 eV on average (under 1%), and by 0.17 eV at most.", "Energies are electronic ones, extrapolated to no smearing, with no zero-point, thermal or entropy terms and no spin–orbit coupling. They hold for this slab and coverage, and the slab's size wasn't varied for this case."], "doubts": ["Some of these results are doubtful; see the notes after them."], "reacting_bonds": {"site_and_mechanism": "the two groups join and leave", "bonds_to_form": ["Cl160–H159"], "bonds_to_break": ["Ge15–H159"], "bonds_free_to_break_or_stay": ["Ge11–Cl160"]}, "outcome": "No saddle was found. The path rose to a shallow minimum 2.18 eV above its start. So as far as it was followed, the step needs only the rise to the products apart. The rest of the way to the gas wasn't calculated.", "values": [{"quantity": "rise with no saddle", "definition": "The energy of the products apart less that of the surface before the step. r²SCAN+rVV10 found no saddle on the way. The other methods didn't test for one.", "eV": {"r²SCAN+rVV10": 2.44, "HSE06-D3(BJ)": 2.48, "rev-vdW-DF2": 2.27, "RPBE": 1.96}, "agreement": "The slab's 3 methods with dispersion span 0.21 eV, or 9% of r²SCAN+rVV10's value.", "zero_point_term_to_add_eV": {"r²SCAN+rVV10": -0.06}}, {"quantity": "largest rise", "definition": "Each method's own largest rise from one state to a later one, between the reactants and the products, among the states that it calculated. In r²SCAN+rVV10 it's from the surface before the step to the products apart.", "eV": {"r²SCAN+rVV10": 2.44, "HSE06-D3(BJ)": 2.48, "rev-vdW-DF2": 2.27, "RPBE": 2.0}, "agreement": "The slab's 3 methods with dispersion span 0.21 eV, or 9% of r²SCAN+rVV10's value.", "zero_point_term_to_add_eV": {"r²SCAN+rVV10": -0.06}}, {"quantity": "reaction energy", "definition": "The energy of the products apart less that of the surface before the step. It's negative where the step releases energy. The surface after is the lowest of 3 relaxed forms.", "eV": {"r²SCAN+rVV10": 2.44, "HSE06-D3(BJ)": 2.48, "rev-vdW-DF2": 2.27, "RPBE": 1.96}, "agreement": "The slab's 3 methods with dispersion agree on the sign, and span 0.21 eV, or 9% of r²SCAN+rVV10's value. RPBE, without dispersion, has the same sign as r²SCAN+rVV10.", "zero_point_term_to_add_eV": {"r²SCAN+rVV10": -0.06}}, {"quantity": "reaction energy before anything leaves", "definition": "The energy of the path's end less that of the surface before the step.", "eV": {"r²SCAN+rVV10": 2.18, "HSE06-D3(BJ)": 2.19, "rev-vdW-DF2": 1.99, "RPBE": 2.0}, "agreement": "The slab's 3 methods with dispersion agree on the sign, and span 0.20 eV, or 9% of r²SCAN+rVV10's value. RPBE, without dispersion, has the same sign as r²SCAN+rVV10.", "zero_point_term_to_add_eV": {"r²SCAN+rVV10": -0.04}}, {"quantity": "desorption energy of what leaves", "definition": "The energy of the products apart less that of the path's end. It includes the surface's relaxation afterwards, and no barrier to it was searched for.", "eV": {"r²SCAN+rVV10": 0.26, "HSE06-D3(BJ)": 0.29, "rev-vdW-DF2": 0.29, "RPBE": -0.04}, "agreement": "The slab's 3 methods with dispersion agree on the sign, and span 0.03 eV, or 12% of r²SCAN+rVV10's value. RPBE, without dispersion, has the opposite sign to r²SCAN+rVV10.", "zero_point_term_to_add_eV": {"r²SCAN+rVV10": -0.02}}], "states": {"about": "All of these are r²SCAN+rVV10's, unless a key names another method. An atom's number is its place in the cell, and a bonded neighbour is any atom within about 1.3 times the sum of the covalent radii, which at a saddle can be a mere contact. Energies count from the surface before the step, with any arriving gas far away. Stiff vibrations are the harmonic ones above 1300 cm⁻¹, of the atoms around the reacting bonds alone. Bader's charges are left out where their basins were doubtful, and on a slab with covalent bonds between like atoms, where their signs can mislead. Löwdin's are on another scale, and are too positive by the electrons that their orbitals miss, as their mean shows. Atoms' moments are Hirshfeld's. A slab's gap and edges are those of the whole thin slab at its k-points, surface states and underside included, so they aren't the material's own. Those points omit Γ, so they can overstate even the slab's gap, and serve only to compare states. Where a molecule has no bound empty level, its LUMO is a state of its box. The dipole is the whole cell's, and is positive where its positive end is on top.", "in_order": [{"state": "the surface before the step", "is": "a minimum", "energy_eV": 0.0, "lengths_Å": {"Cl160–H159": 3.75, "Ge15–H159": 1.53, "Ge11–Cl160": 2.19}, "stiff_vibrations_per_cm": [2066, 2073, 2086], "bonded_neighbours_Å": {"Ge11": "Cl160 2.19, Si27 2.38, Ge23 2.42, Ge12 2.48", "Ge15": "H159 1.53, Si27 2.37, Si31 2.37, Ge16 2.48", "H159": "Ge15 1.53", "Cl160": "Ge11 2.19"}, "loewdin_charges_e": {"Ge11": 0.29, "Ge15": 0.05, "H159": 0.0, "Cl160": -0.28, "mean of all atoms": 0.03}, "gap_eV": {"r²SCAN+rVV10": 1.86, "HSE06-D3(BJ)": 2.28}, "band_edges_from_the_vacuum_eV": {"r²SCAN+rVV10": {"highest_filled": -5.2, "lowest_empty": -3.34}, "HSE06-D3(BJ)": {"highest_filled": -5.41, "lowest_empty": -3.13}}, "dipole_e_Å": 0.03}, {"state": "the path's start", "is": "a minimum", "energy_eV": 0.0, "lengths_Å": {"Cl160–H159": 3.75, "Ge15–H159": 1.53, "Ge11–Cl160": 2.19}}, {"state": "the path's end", "is": "a minimum", "energy_eV": 2.18, "lengths_Å": {"Cl160–H159": 1.32, "Ge15–H159": 2.36, "Ge11–Cl160": 3.73}, "stiff_vibrations_per_cm": [2061, 2065, 2376], "bonded_neighbours_Å": {"Ge11": "Si27 2.37, Ge23 2.42, Ge12 2.49", "Ge15": "Si31 2.37, Si27 2.38, Ge16 2.49", "H159": "Cl160 1.32", "Cl160": "H159 1.32"}, "loewdin_charges_e": {"Ge11": 0.02, "Ge15": -0.07, "H159": 0.22, "Cl160": -0.2, "mean of all atoms": 0.03}, "moments_muB": {"cell": 0.0, "Ge11": -0.48, "Ge15": 0.42}, "gap_eV": {"r²SCAN+rVV10": 0.68, "HSE06-D3(BJ)": 1.0}, "dipole_e_Å": 0.07}, {"state": "the surface after the step", "is": "a minimum", "stiff_vibrations_per_cm": [2058, 2063], "bonded_neighbours_Å": {"Ge11": "Si27 2.38, Ge23 2.42, Ge12 2.49", "Ge15": "Si31 2.37, Si27 2.38, Ge16 2.49"}, "loewdin_charges_e": {"Ge11": 0.0, "Ge15": -0.03, "mean of all atoms": 0.03}, "moments_muB": {"cell": 0.0, "Ge15": -0.53, "Ge11": 0.52}, "gap_eV": {"r²SCAN+rVV10": 0.93, "HSE06-D3(BJ)": 1.29}, "band_edges_from_the_vacuum_eV": {"r²SCAN+rVV10": {"highest_filled": -5.02, "lowest_empty": -4.09}, "HSE06-D3(BJ)": {"highest_filled": -5.2, "lowest_empty": -3.9}}, "dipole_e_Å": 0.22}, {"state": "the leaving gas", "is": "a molecule of HCl", "lengths_Å": {"Cl160–H159": 1.28}, "stiff_vibrations_per_cm": [2970], "bonded_neighbours_Å": {"H159": "Cl160 1.28", "Cl160": "H159 1.28"}, "loewdin_charges_e": {"H159": 0.28, "Cl160": -0.19, "mean of all atoms": 0.05}, "homo_lumo_gap_eV": {"r²SCAN+rVV10": 7.77, "HSE06-D3(BJ)": 8.29}}]}, "structures": {"about": "Positions in Å of the reacting groups and the atoms that hold them, with the vacuum along +z. The slab is periodic in its plane, so two bonded atoms may be printed a cell apart. The minima and saddles are r²SCAN+rVV10's.", "the path's start": "Ge11 8.43 7.75 15.30; Ge12 10.91 7.72 15.37; Ge15 8.41 11.55 15.32; Ge16 10.89 11.55 15.30; Ge23 7.79 5.73 14.12; Si27 7.83 9.66 14.02; Si31 7.84 13.45 14.02; H159 7.82 11.55 16.73; Cl160 7.56 7.85 17.31", "the path's end": "Ge11 8.41 7.74 15.35; Ge12 10.90 7.71 15.36; Ge15 8.42 11.55 15.29; Ge16 10.91 11.56 15.30; Ge23 7.78 5.75 14.13; Si27 7.82 9.62 14.04; Si31 7.83 13.45 14.01; H159 6.97 10.54 16.87; Cl160 6.14 9.76 17.51"}, "notes_on_the_results": {"doubts": ["A further relaxation, which began with an unpaired electron on each lone dangling bond, lowered the surface after the step by 0.04 eV in r²SCAN+rVV10, and the values use that form. The way to it wasn't calculated, and any other state with two such bonds may be too high by about as much."]}, "run_times": ["relaxations with the learned potential PET-MAD and D3(BJ) (160 atoms): 42 s on 8 vCPUs (AMD EPYC).", "search for the step's paths with the learned potential PET-MAD and D3(BJ) (160 atoms): 1,596 s on 16 vCPUs (AMD EPYC).", "r²SCAN+rVV10 relaxation in our DFT code, with the learned potential PET-MAD choosing the steps, 7 runs (158 to 160 atoms): 76 to 760 s each on 16 vCPUs (AMD EPYC, Intel Xeon).", "r²SCAN+rVV10 single point in our DFT code, with a search for lower electronic states, 9 runs (158 to 160 atoms): 172 to 1,244 s each on 16 vCPUs (AMD EPYC, Intel Xeon).", "r²SCAN+rVV10 search for saddles and their ends in our DFT code, with the learned potential PET-MAD choosing the steps (160 atoms): 4,343 s on 16 vCPUs (AMD EPYC).", "r²SCAN+rVV10 relaxation of a molecule in our DFT code, with the learned potential PET-MAD choosing the steps (2 atoms): 24 s on 8 vCPUs (AMD EPYC).", "r²SCAN+rVV10 single point of a molecule in our DFT code, with a search for lower electronic states (2 atoms): 28 s on 8 vCPUs (AMD EPYC).", "rev-vdW-DF2 single point of a molecule in our DFT code, with a search for lower electronic states (2 atoms): 17 s on 8 vCPUs (Intel Xeon).", "RPBE single point of a molecule in our DFT code, with a search for lower electronic states (2 atoms): 8 s on 8 vCPUs (AMD EPYC).", "HSE06-D3(BJ) single point of a molecule in our DFT code, with a search for lower electronic states (2 atoms): 16 s on 8 vCPUs (AMD EPYC).", "rev-vdW-DF2 single point in our DFT code, with a search for lower electronic states (160 atoms): 143 s on 16 vCPUs (AMD EPYC).", "RPBE single point in our DFT code, with a search for lower electronic states (160 atoms): 175 s on 16 vCPUs (AMD EPYC).", "HSE06-D3(BJ) single point in our DFT code, with a search for lower electronic states (160 atoms): 30 s on one H200.", "rev-vdW-DF2 single points on 2 structures in our DFT code, with a search for lower electronic states (160 atoms): 542 s on 16 vCPUs (AMD EPYC).", "RPBE single points on 2 structures in our DFT code, with a search for lower electronic states (160 atoms): 739 s on 16 vCPUs (Intel Xeon).", "HSE06-D3(BJ) single points on 2 structures in our DFT code, with a search for lower electronic states (160 atoms): 1,702 s on 32 vCPUs (Intel Xeon).", "r²SCAN+rVV10 force constants by finite differences in our DFT code, 3 runs (158 to 160 atoms): 1,462 to 5,679 s each on 16 vCPUs (AMD EPYC, Intel Xeon).", "r²SCAN+rVV10 force constants by finite differences in our DFT code (2 atoms): 40 s on 8 vCPUs (Intel Xeon)."]}